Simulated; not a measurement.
{"material": "amorphous Zr₄₇La₂₈Y₂₅ oxide", "nominal_atomic_percent": {"La": 10.24, "O": 63.44, "Y": 9.14, "Zr": 17.18}, "how_its_cells_were_made": "The learned potential PET-MAD-S 1.6 cooled 6 melts of about 103 atoms (starting temperature 3800 to 4500 K) at 84 to 98 K/ps, with its pressure corrected to DFT's, to 45% of their starting temperature, and then to 300 K in a few ps. VASP, in r²SCAN+rVV10 without spin, then relaxed each glass's atoms and volume at 0 K. Springs kept the hot anions from pairing. So fast a quench leaves more disorder than a real glass has, and the composition may really crystallise or unmix.", "cell": "Number 3 of 6. One cell's values scatter about the glass's.", "atoms_in_the_cell": {"La": 11, "O": 66, "Y": 9, "Zr": 18}, "structure": {"method": "A learned potential's quench, last relaxed in r²SCAN+rVV10 by our DFT code.", "cubic_cell_side_angstrom": 11.449, "positions_angstrom": {"La": [[4.97, 1.13, 6.35], [10.75, 1.01, 9.23], [0.51, 10.78, 6.18], [0.9, 7.14, 4.94], [9.86, 3.55, 0.45], [3.9, 1.88, 2.88], [3.56, 8.5, 7.12], [4.11, 6.17, 2.82], [2.56, 9.71, 2.72], [9.23, 9.25, 4.0], [4.25, 10.98, 10.48]], "O": [[9.99, 3.87, 2.84], [1.96, 7.33, 2.83], [2.55, 6.33, 6.47], [3.66, 6.68, 8.89], [8.63, 0.04, 11.26], [5.27, 3.02, 4.73], [6.02, 1.61, 10.75], [0.04, 4.93, 4.55], [3.02, 0.13, 1.28], [2.77, 9.17, 9.34], [9.05, 6.42, 5.77], [5.72, 4.02, 1.92], [8.61, 8.33, 8.36], [11.17, 9.37, 2.21], [4.66, 8.75, 2.94], [5.98, 10.78, 0.65], [11.28, 2.0, 1.71], [0.7, 1.45, 7.43], [2.04, 9.21, 5.29], [2.99, 2.36, 6.44], [7.1, 11.37, 5.8], [4.52, 8.75, 0.11], [2.3, 3.0, 1.47], [10.67, 8.66, 5.87], [9.46, 5.84, 8.98], [0.43, 2.25, 4.38], [2.66, 4.31, 3.84], [11.4, 10.91, 11.07], [6.13, 1.13, 3.05], [0.52, 4.99, 1.27], [6.13, 6.81, 1.7], [8.15, 2.29, 1.9], [3.36, 3.19, 10.17], [7.49, 5.13, 4.05], [8.19, 8.79, 0.63], [4.65, 4.27, 7.92], [0.06, 10.39, 8.35], [7.03, 5.32, 7.27], [8.77, 0.07, 8.11], [0.44, 7.75, 8.43], [6.29, 10.65, 9.16], [6.86, 2.12, 8.03], [8.32, 2.42, 4.74], [7.23, 8.52, 5.23], [1.99, 0.62, 9.81], [3.77, 11.42, 4.13], [10.6, 8.32, 11.0], [4.93, 10.15, 6.5], [4.24, 1.23, 8.54], [10.18, 7.06, 3.12], [8.93, 2.46, 9.96], [6.47, 4.4, 9.92], [1.77, 8.49, 0.22], [9.26, 11.18, 2.37], [5.82, 7.61, 7.36], [0.59, 2.96, 10.58], [1.53, 6.04, 10.34], [7.14, 9.95, 2.81], [1.59, 3.99, 8.05], [5.02, 6.09, 5.0], [9.92, 0.1, 5.21], [6.34, 6.88, 10.35], [8.38, 5.46, 0.39], [3.73, 5.71, 0.4], [9.73, 2.76, 7.16], [11.39, 5.69, 6.99]], "Y": [[7.06, 9.62, 7.39], [3.76, 4.39, 5.84], [0.27, 7.28, 1.33], [8.41, 3.98, 8.42], [9.95, 1.59, 3.38], [1.35, 1.16, 0.4], [5.64, 10.18, 4.34], [8.59, 7.32, 10.39], [0.22, 3.42, 6.33]], "Zr": [[5.24, 2.88, 9.37], [6.43, 5.29, 0.45], [0.83, 3.7, 2.97], [1.53, 5.96, 8.25], [3.27, 7.44, 10.78], [6.19, 8.83, 1.33], [8.58, 1.15, 6.34], [2.03, 4.3, 11.31], [9.53, 5.44, 3.98], [9.91, 10.02, 0.71], [5.63, 6.01, 8.62], [2.37, 2.12, 8.47], [0.75, 9.28, 9.84], [10.04, 7.23, 7.44], [6.86, 6.53, 5.65], [6.89, 3.18, 3.46], [7.51, 0.71, 9.69], [7.38, 0.36, 1.64]]}}, "density": {"method": "The volume that VASP's r²SCAN+rVV10 gave after the learned potential's quench.", "known_error": "It was 4% from the measured density (root mean square) in 45 oxide glasses and dense films.", "g_per_cm3": 5.56}, "thermal_conductivity": {"method": "Calculated by the harmonic theory of Allen and Feldman, in r²SCAN+rVV10 without spin, by our plane-wave PAW DFT code. That relaxed the cell's atoms again at its volume, to 0.003 eV/Å, and found its force constants by perturbation theory, at 500 eV and Γ. They were interpolated to 4×4×4 wavevectors, with the long-ranged forces of the Born charges. A mode's diffusivity sums its couplings to the others by the heat flux, and we gave that sum's delta function a Gaussian's standard deviation of 0.97 meV, which is four spacings of the lower half of the modes. The modes have Bose–Einstein statistics, and the structure is frozen at every temperature. Anharmonicity, the long free paths of sound waves, any electrons' heat and a film's interfaces are left out.", "known_error": "It usually reads low, and it failed its check on films. For about 55 bulk oxide glasses at room temperature, it gave a median 0.8 of the measured value, and 0.65 to 1.1 for eight in ten. About a quarter of those were measured as diffusivities, which we multiplied by our own heat capacities. For 19 oxide and nitride films the median was 0.8 too, but that range was 0.5 to 1.6, and it predicted the changes between one laboratory's films no better than assuming none. In–Zn and In–Ga–Zn oxides read 0.45 to 0.75, and no oxide of Hf or Zr could be checked. Other temperatures are nearly unchecked, and the cold values can be much lower still, as Si₃N₄'s was at 100 K.", "at_300_k_w_per_m_k": 0.843, "along_x_y_and_z_at_300_k_w_per_m_k": [0.863, 0.835, 0.83], "by_temperature_w_per_m_k": {"100 K": 0.437, "150 K": 0.605, "200 K": 0.718, "250 K": 0.793, "300 K": 0.843, "400 K": 0.902, "500 K": 0.933, "600 K": 0.952}}, "dielectric_response": {"method": "Perturbation theory in r²SCAN+rVV10 by our DFT code, on a shifted 2×2×2 mesh, with the ions' part from the harmonic modes at Γ. One soft mode can dominate that part in a cell.", "known_error": "These weren't themselves checked against measurements. In 356 oxide cells both constants were a median 2% above those of a method in VASP, whose static constant erred by about 25% against measured oxides. That one was 1.6 to 1.8 times too high for five of nine films with much La or Zr, and only 0.4 to 0.6 of the four highest measured constants, those of Nb₂O₅, SrTa₂O₆, LaLuO₃ and a bismuth borate.", "electronic_dielectric_constant": 4.29, "static_dielectric_constant": 23.3, "mean_born_charges_e": {"La": 4.18, "O": -2.58, "Y": 3.84, "Zr": 4.98}}, "run_times": ["r²SCAN+rVV10 relaxation, perturbation theory with a field and Allen–Feldman sums in our DFT code (104 atoms): 674 s on 16 vCPUs (AMD EPYC)."]}